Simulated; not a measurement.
{"formula": "YRh2Bi2", "space_group": "Pmmn", "property": "plasma frequency and Fermi velocity", "method": {"name": "r²SCAN", "program": "The DFT code and BoltzTraP2 26.3.1", "known_error": "In our tests on 28 metals, its plasma frequencies missed the measured ones by 13% in the median and were mostly too high, most of all in the magnets Fe and FeSn, at 1.7 and 2.6 times the measured."}, "notes": ["BoltzTraP2 interpolated the bands from 2744 irreducible k-points. The sums over the Fermi surface are at 300 K, without spin–orbit coupling. The plasma frequency is Drude's, unscreened. All electrons are taken to have one mean free path λ, which isn't calculated. Correlations that make electrons heavier are left out."], "structure": {"origin_choice": 2, "cell": {"a": 4.624, "b": 4.81, "c": 10.099}, "sites": [["Y", "2a", 0.25, 0.25, 0.1753], ["Rh", "2b", 0.25, 0.75, 0.328], ["Rh", "2b", 0.25, 0.75, 0.993], ["Bi", "2a", 0.25, 0.25, 0.501], ["Bi", "2a", 0.25, 0.25, 0.8372]], "relaxed_in": "r²SCAN", "starting_structure": "a calculated one from the Alexandria database"}, "values": {"plasma_frequency_eV": 3.71, "rms_fermi_velocity_1e5_m_per_s": 4.8, "resistivity_times_mean_free_path_1e-16_ohm_m2": 18.8, "lowest_plasma_frequency_eV": 2.36, "highest_plasma_frequency_eV": 4.5, "resistivity_times_mean_free_path_along_best_axis_1e-16_ohm_m2": 13.0, "resistivity_times_mean_free_path_along_worst_axis_1e-16_ohm_m2": 43.9}, "ground_state": {"method": "r²SCAN", "program": "dft", "energy_above_hull_meV_per_atom": 66, "magnetic_order": "none"}, "notes_on_the_results": {"notes": ["The plasma frequency is 4.50 eV along a, 3.95 along b and 2.36 along c, with a root mean square of 3.71. On their own k-mesh, these sums have 0.51 states per eV and atom at the Fermi level.", "The resistivity times λ is 13.0 × 10⁻¹⁶ Ω m² along a, 16.7 along b and 43.9 along c, with a harmonic mean of 18.8."]}, "run_times": {"this_property": ["r²SCAN single point with band energies, 11 runs (10 atoms, 196 k-points): from 10 s (bands at 180 k-points) to 29 s (bands at 320 k-points) on 16 vCPUs (AMD EPYC), summing to 3.9 min.", "BoltzTraP2, band interpolation and Boltzmann transport, 5 runs (10 atoms, 6 bands): from 3 s (72 irreducible k-points) to 59 s (2,744 irreducible k-points) on 4 vCPUs (AMD EPYC), summing to 76 s.", "Together these used 67 vCPU-minutes."]}}